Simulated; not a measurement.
{"series": "Knocking As, kicked with any ligands of its own, off bare GaAs(110), along the normal, after a modification (added Cl)", "what_changes": "the coverage, and with it the site", "about": "These values are gathered from the members' own records, and the series may have further members that aren't given here. A pair of members is compared in the methods that have both. The methods disagree on it if two put it in opposite orders, each by more than any stated margin, and it's otherwise too close to tell if one is within that margin. Signs are counted likewise. A percentage is null where the mean size is within the margin. Agreement between methods doesn't show that they're right.", "quantities": [{"quantity": "the least kick that takes it off, in eV", "methods_and_checks": ["Molecular dynamics in r²SCAN in VASP, on few k-points, with each threshold found to within 3%. Where surfaces are compared, each has one site, chosen for its few bonds to the host, and beside a foreign atom if any is. It needn't be the easiest site. A group's atoms all get the same velocity, and the threshold for a recoil of just one of them could be quite different. A sample was searched again in other functionals. Three thresholds in r²SCAN were checked against electron-beam damage. A threshold's largest part is the energy to free an atom, which was checked by 24 elements' cohesive energies, without zero-point or spin–orbit terms. In r²SCAN those are a mean of 0.36 eV (6%) off, and the differences between elements 0.51 eV (25%), of which 94% have the right sign. The three thresholds meet the marks that were set beforehand, and those differences miss theirs, of 20%. Neither check has a surface of this sort, so it's unchecked."], "members": [{"member": "none: As from atom 54, with 3 bonds to Ga", "r²SCAN": 7.71}, {"member": "2 in the cell, or 1.5 per nm²: AsCl from atom 57, with 3 bonds to Ga", "r²SCAN": 6.03}, {"member": "4 in the cell, or 3.0 per nm²: As from atom 54, with 3 bonds to As and Ga", "r²SCAN": 6.17}, {"member": "12 in the cell, or 8.9 per nm²: AsCl from atom 61, with 2 bonds to As", "note": "It probably has to squeeze past another atom. Its own record lists doubts.", "r²SCAN": 6.54}]}, {"quantity": "the frozen removal energy, in eV", "methods_and_checks": ["In VASP, on few k-points. The energy to take the kicked atoms far away with every atom frozen, theirs and the slab's, as single points on the r²SCAN structure. The slab and the free atoms are each neutral, and each the lowest that a few starting spins led to. The other methods start from r²SCAN's electronic states, and only rVV10 has long-range dispersion. Nothing relaxes, so it's more than a desorption energy. It can't be measured."], "members": [{"member": "none: As from atom 54, with 3 bonds to Ga", "r²SCAN": 5.75, "r²SCAN+rVV10": 5.92, "PBEsol": 5.91, "RPBE": 4.94, "HSE06": 5.7}, {"member": "2 in the cell, or 1.5 per nm²: AsCl from atom 57, with 3 bonds to Ga", "r²SCAN": 4.62, "r²SCAN+rVV10": 4.92, "PBEsol": 4.69, "RPBE": 3.61, "HSE06": 4.52}, {"member": "4 in the cell, or 3.0 per nm²: As from atom 54, with 3 bonds to As and Ga", "r²SCAN": 5.1, "r²SCAN+rVV10": 5.27, "PBEsol": 5.39, "RPBE": 4.48, "HSE06": 5.11}, {"member": "12 in the cell, or 8.9 per nm²: AsCl from atom 61, with 2 bonds to As", "note": "Its own record lists doubts.", "r²SCAN": 2.97, "r²SCAN+rVV10": 3.2, "PBEsol": 3.3, "RPBE": 2.48, "HSE06": 2.93}], "agreement": {"margin": 0.1, "all methods": {"on_each_member's_sign": {"agree": 4, "disagree": 0}, "on_each_pair's_order": {"agree": 6, "disagree": 0}}, "r²SCAN+rVV10 against r²SCAN": {"on_each_member's_sign": {"agree": 4, "disagree": 0}, "on_each_pair's_order": {"agree": 6, "disagree": 0}, "mean_difference": 0.217, "mean_absolute_difference_as_percent_of_the_mean_size": 4.7, "mean_absolute_difference_in_changes_between_members_as_percent_of_their_mean_size": 5.1}, "PBEsol against r²SCAN": {"on_each_member's_sign": {"agree": 4, "disagree": 0}, "on_each_pair's_order": {"agree": 6, "disagree": 0}, "mean_difference": 0.213, "mean_absolute_difference_as_percent_of_the_mean_size": 4.6, "mean_absolute_difference_in_changes_between_members_as_percent_of_their_mean_size": 10.3}, "RPBE against r²SCAN": {"on_each_member's_sign": {"agree": 4, "disagree": 0}, "on_each_pair's_order": {"agree": 6, "disagree": 0}, "mean_difference": -0.732, "mean_absolute_difference_as_percent_of_the_mean_size": 15.9, "mean_absolute_difference_in_changes_between_members_as_percent_of_their_mean_size": 19.8}, "HSE06 against r²SCAN": {"on_each_member's_sign": {"agree": 4, "disagree": 0}, "on_each_pair's_order": {"agree": 6, "disagree": 0}, "mean_difference": -0.045, "mean_absolute_difference_as_percent_of_the_mean_size": 1.1, "mean_absolute_difference_in_changes_between_members_as_percent_of_their_mean_size": 3.9}}}]}